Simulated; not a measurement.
{"formula": "Sc2Se2S", "space_group": "C2/m", "property": "Raman spectrum", "method": {"name": "harmonic modes at Γ, from force constants, Born charges and Raman tensors by perturbation theory in r²SCAN, with Placzek's formula for a powder's areas at 532 nm and 300 K, off resonance", "program": "The DFT code, with our own scripts for the modes, their symmetries and their areas", "known_error": "In our tests on 40 insulators, half of 110 measured Raman lines were met within 1.4%, and nine in ten within 7%; the line of largest area was the one that is measured strongest in 8 of 10 crystals (whose spectra we took from memory), and no efficiency was set against a measured one."}, "notes": ["Strongest means of largest area. Widths aren't calculated, and a narrow line may stand taller.", "Only a few kinds of bond are examined in naming a mode's motion, so it may also stretch others."], "caution": "Some of these results are doubtful; see the notes after them.", "values": {"lines_allowed_by_symmetry": 12, "strongest_line_cm-1": 159, "strongest_line_percent_of_area": 24, "strongest_line_efficiency_1e-9_per_cm_per_sr": 840, "total_efficiency_1e-9_per_cm_per_sr": 3500, "lines": [{"frequency_cm-1": 114, "symmetry": "Bg", "area_percent_of_strongest": 3, "kinetic_energy_and_motion": "Se 74%, Sc 24%"}, {"frequency_cm-1": 138, "symmetry": "Bg", "area_percent_of_strongest": 24, "kinetic_energy_and_motion": "Se 98%"}, {"frequency_cm-1": 141, "symmetry": "Ag", "area_percent_of_strongest": 44, "kinetic_energy_and_motion": "Se 92%"}, {"frequency_cm-1": 146, "symmetry": "Bg", "area_percent_of_strongest": 1, "kinetic_energy_and_motion": "Se 51%, Sc 39%"}, {"frequency_cm-1": 158, "symmetry": "Bg", "area_percent_of_strongest": 29, "kinetic_energy_and_motion": "Se 61%, Sc 25%; stretches Sc–Se"}, {"frequency_cm-1": 159, "symmetry": "Ag", "area_percent_of_strongest": 100, "kinetic_energy_and_motion": "Se 89%"}, {"frequency_cm-1": 184, "symmetry": "Ag", "area_percent_of_strongest": 80, "kinetic_energy_and_motion": "Se 90%"}, {"frequency_cm-1": 208, "symmetry": "Ag", "area_percent_of_strongest": 29, "kinetic_energy_and_motion": "Sc 55%, S 23%, Se 22%; stretches Sc–Se"}, {"frequency_cm-1": 239, "symmetry": "Bg", "area_percent_of_strongest": 13, "kinetic_energy_and_motion": "S 68%, Sc 28%; stretches Sc–S"}, {"frequency_cm-1": 268, "symmetry": "Bg", "area_percent_of_strongest": 8, "kinetic_energy_and_motion": "Sc 82%; stretches Sc–Se"}, {"frequency_cm-1": 283, "symmetry": "Ag", "area_percent_of_strongest": 9, "kinetic_energy_and_motion": "S 90%; stretches Sc–S"}, {"frequency_cm-1": 286, "symmetry": "Ag", "area_percent_of_strongest": 79, "kinetic_energy_and_motion": "S 71%, Sc 27%; stretches Sc–S"}], "optical_modes_by_where_symmetry_allows_them": {"Raman": "6Ag + 6Bg", "infrared": "6Au + 9Bu"}, "mean_electronic_permittivity": 8.11}, "structure": {"cell": {"a": 6.524, "b": 11.458, "c": 6.487, "beta": 107.19}, "sites": [["Sc", "2a", 0, 0, 0], ["Sc", "2d", 0, 0.5, 0.5], ["Sc", "4g", 0, 0.3376, 0], ["Se", "8j", 0.2422, 0.164, 0.252], ["S", "4i", 0.2746, 0, 0.7685]], "relaxed_in": "r²SCAN", "starting_structure": "a calculated one, made by putting other elements into a structure from the Materials Project or the Crystallography Open Database and relaxing it with the learned potential PET-OMat"}, "ground_state": {"method": "r²SCAN", "program": "dft", "energy_above_hull_meV_per_atom": 8, "magnetic_order": "none"}, "notes_on_the_results": {"notes": ["The line at 184 cm⁻¹ is 80% as strong as the strongest, so a small error could make them change places.", "A spectrum might not resolve the strongest and the line at 157.6 cm⁻¹. As one line, they would have an efficiency of 1086 × 10⁻⁹ per cm and steradian, but only vibrations that symmetry makes equal count as one line here.", "In the vibration at 159 cm⁻¹, with the largest move of an atom taken as 0.1 Å, the first-order changes of length include −0.04 to +0.04 Å for Sc–S (2.56 to 2.66 Å long, and changing most at 2.59) and −0.03 to +0.09 Å for Sc–Se (2.67 to 2.76 Å long, and changing most at 2.68).", "For the three strongest lines, the sites with at least 15% of the kinetic energy are: Se (89%) in the Ag line at 159 cm⁻¹; Se (90%) in the Ag line at 184 cm⁻¹; S (71%) and Sc3 (27%) in the Ag line at 286 cm⁻¹. An element's sites are numbered in the structure's order.", "With a least direct gap of only 1.78 eV in r²SCAN, the Raman strengths are rough, and in our test a gap of 1.2 eV gave ZnO the wrong strongest line. They grow fast as a gap narrows, so any error in the gap shows in them, and a laser of 2.33 eV that is near the real gap, or above it, gives other strengths, by resonance.", "A separate calculation of its harmonic spectrum, by frozen waves, found no imaginary mode at its own wavevectors.", "The remaining notes are on the crystal's structure and ground state.", "At its size, the gap in r²SCAN is typically 20 to 40% too narrow, by our tests, and can be under half the real one."]}, "run_times": {"this_property": ["r²SCAN DFPT Γ-point phonons, permittivity and Born charges with their ground state (10 atoms, 80 k-points, further k-points of its own for the field's response): 3.5 min on 4 vCPUs (Intel Xeon Gold 6455B).", "r²SCAN DFPT Raman tensors and χ⁽²⁾ with their ground state (10 atoms, 4×4×4 k-mesh, 6×6×6 k-mesh for the density and further k-points of its own for the field's response): 3.9 min on 16 vCPUs (AMD EPYC).", "Together these used 76 vCPU-minutes."]}}